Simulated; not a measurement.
{"film": "amorphous In–Ga oxide (In:Ga = 1:5)", "defect": "one H in an oxygen vacancy", "method": "Plane-wave PAW DFT in VASP 6.6.1, with the potentials In_d, Ga_d_GW, Zn, O and H, at 450 eV, in a periodic amorphous cell of about 72 metal atoms, made self-consistent at the one k-point (¼, ¼, ¼). Each run begins with a rough one in PBEsol, which in a charged cell gives a BRMIX warning, as it starts from neutral atoms. Every run is a single point at a structure that r²SCAN relaxed in our DFT code, in a cell that a learned potential had quenched. A defect's structure is a minimum from a search about one site. It needn't be the lowest there, nor its charge the stable one. The cell has one defect for about 100 O, and a uniform background cancels any charge. Its O are matched to the perfect film's by the least movement, which also names any vacant site, and a distance from the defect is from the nearest of that site and its H. r²SCAN and LAK are meta-GGAs, and HSE06 is a screened hybrid. A quadrupole coupling, as NMR sees it, is C_Q = eQV_zz/h, where V_zz is the largest principal value in size of the electric field gradient at the nucleus, with the atoms at rest and no spin. η is that tensor's asymmetry, from 0 to 1, and near 1 the sign of C_Q means little. Q is 2.85783 for ²H, −25.58 for ¹⁷O, 772 for ¹¹⁵In, 107 for ⁷¹Ga and 122 for ⁶⁷Zn, in mb (Pyykkö, Mol. Phys. 116, 1328, 2018), the last good to 8%. The cores are frozen, so their polarisation is left out. The atoms described are any H, any hydroxyl's O, the nearest metal to any H on metal and, where electrons are trapped, the nearby metal or pair of metals whose spheres gain most s electrons in r²SCAN. Beside an H, those must also match the metals that hold the electrons in our DFT code. If that leaves no O or no metal, the most changed one is added, which is that within 4 Å whose 1s level the defect moves most, up or down. In, Ga and Zn count as bonded to O within 2.65, 2.35 and 2.5 Å, and to H within 2.45, 2.2 and 2.25, and H to O within 1.3.", "film's_making": "The film is modelled by 8 cubic, periodic and stoichiometric cells of 180 atoms, with no surface and no hydrogen of their own. A learned potential cooled each from a melt, at 10 K/ps from 1,900 to 700 K, at no pressure. r²SCAN relaxed the cells to zero pressure, though a cube keeps a shear stress of about 1 GPa, and aged them: it put a vacancy (neutral, and +2) or a proton at each O, or a hydride beside each metal atom, relaxed, undid that and relaxed again, and kept any form that was over 0.04 eV lower with no O–O or metal–metal bond. A wider search can still find lower ones. A sputtered or ALD film isn't made so, and its structure may differ.", "known_errors": "Against PySCF's r²SCAN with all electrons in 11 small molecules, the gradients at In, Ga and Zn were on average 10 to 12% too small with the usual potentials, and 2 to 4% with semicore ones, which free the next s and p shells. With either they were about 4% too small at O, and 3% too large at H. In four cells of amorphous InGaZnO₄, semicore potentials raised In's by 10%, Ga's by 9% and Zn's by 4%. No value here is corrected for that. In five defects' cells with the usual potentials, a cutoff of 600 eV or four k-points moved an element's in r²SCAN by under 1% on average. No larger cell was tried, and no second code has repeated a film.", "lab_check": "Against seven measured couplings of Zn, Ga and O in crystalline oxides and hydroxides, r²SCAN's median miss was 20%, which misses our bar of 15%, LAK's 20% and HSE06's 18%. r²SCAN's were 20 to 26% too small at three Ga, 43% at the one Zn, and up to 17% too large at three O. With semicore potentials, which we tried afterwards, its median miss was 18%. We found none at In or H, or in a film.", "series": "Quadrupole couplings: single H atoms in oxygen vacancies in amorphous In–Ga oxide (In:Ga = 1:5)", "cell": {"name": "cell 1, site 81", "atoms_with_no_defect": "In12 Ga60 O108", "side_Å": 12.97, "film's_density_g/cm³": 5.5}, "charge": "+1", "hydrogen_is": "H on metal", "metals_about_the_vacant_site_in_the_perfect_film": "InGa3", "atoms_within_4_Å_of_the_defect_or_described_below,_by_their_numbers_in_this_cell,_xyz_in_Å": "the vacant site: -0.87 0.07 -0.50; H 179: 0.00 0.00 0.00; Ga 23: -0.28 1.33 1.00; In 6: 0.75 -1.47 -1.11; Ga 60: -0.44 1.54 -2.29; O 177: -0.21 2.48 -0.67; O 78: 0.98 0.37 -2.31; O 161: -1.37 -2.42 -0.74; O 133: -2.10 1.73 1.01; O 104: -0.11 0.28 2.57; O 166: 1.13 -2.52 0.63; O 175: -1.69 0.48 -3.21; Ga 45: -3.10 -1.79 -0.40; O 90: 2.65 -0.39 1.37; O 118: -3.57 -0.75 -1.95; O 101: -3.25 -1.07 1.29; O 144: 1.09 2.53 1.79; Ga 54: -1.29 -1.10 2.97; Ga 62: 2.42 1.23 2.22; Ga 18: 2.13 -1.97 2.05; In 7: -2.37 3.30 -0.31; O 145: 2.79 -1.52 -1.64; O 153: 3.14 1.81 0.07; Ga 69: -3.58 0.77 1.81; Ga 63: -3.54 1.03 -2.86; O 171: -2.74 2.71 -2.29; In 9: 3.74 -0.09 -0.47; In 8: 1.84 3.38 -0.39; O 149: -1.27 -2.81 2.42; Ga 61: -1.46 -1.05 -4.24", "nuclei": [{"nucleus": "²H of atom 179", "is": "an H on metal", "neighbours_(and_how_many_O_each_metal_has)": "Ga at 1.69 Å (4 O), In at 1.98 Å (5 O); nearest O at 2.54 and 2.57 Å", "C_Q_MHz": {"r²SCAN": 0.078, "LAK": 0.081, "HSE06": 0.081}, "η": {"r²SCAN": 0.03, "LAK": 0.03, "HSE06": 0.03}}, {"nucleus": "¹⁷O of atom 101", "is": "the most changed O within 4 Å", "neighbours_(and_how_many_O_each_metal_has)": "Ga at 1.85 Å (4 O), Ga at 1.94 Å (6 O), Ga at 1.96 Å (5 O)", "from_the_defect_Å": 3.19, "in_the_perfect_film": "Ga at 1.88 Å (4 O), Ga at 1.98 Å (6 O), Ga at 2.00 Å (5 O), Ga at 2.30 Å (5 O)", "moved_from_there_Å": 0.24, "in_the_perfect_film_in_r²SCAN": {"C_Q_MHz": -4.06, "η": 0.45}, "C_Q_MHz": {"r²SCAN": 4.33, "LAK": 4.14, "HSE06": 4.47}, "η": {"r²SCAN": 0.94, "LAK": 0.95, "HSE06": 0.94}}, {"nucleus": "⁷¹Ga of atom 23", "is": "the nearest metal to an H on metal", "neighbours": "O at 1.86, 1.89, 1.98 and 2.03 Å; H at 1.69 Å; nearest metal Ga at 2.96 Å", "from_the_defect_Å": 1.69, "in_the_perfect_film": "O at 1.85, 1.85, 1.94, 2.06 and 2.07 Å; nearest metal Ga at 3.07 Å", "moved_from_there_Å": 0.17, "in_the_perfect_film_in_r²SCAN": {"C_Q_MHz": -21.8, "η": 0.87}, "C_Q_MHz": {"r²SCAN": -9.6, "LAK": -9.5, "HSE06": -10.1}, "η": {"r²SCAN": 0.44, "LAK": 0.42, "HSE06": 0.47}}], "other_atoms_within_4_Å": {"columns": "the atom (and its neighbours), its distance from the defect in Å, C_Q in MHz in the perfect film in r²SCAN, the same here in r²SCAN, LAK and HSE06, and η here in r²SCAN", "rows": ["In 6 (5 O and 1 H, was 6 O) 1.98 162 139 138 144 0.63", "Ga 60 (4 O, was 5 O) 2.36 12.2 22.5 22.5 23.0 0.23", "O 177 (In2Ga2) 2.50 -1.52 -2.62 -2.54 -2.73 0.52", "O 78 (InGa2) 2.54 3.76 4.55 4.22 4.75 0.18", "O 161 (In2Ga2) 2.55 -3.20 -3.49 -3.28 -3.63 0.48", "O 133 (InGa2) 2.56 5.15 5.17 4.72 5.49 0.21", "O 104 (InGa2) 2.58 -3.43 3.46 3.29 3.56 0.64", "O 166 (In2Ga) 2.84 4.91 4.88 4.42 5.18 0.50", "O 175 (Ga3) 2.86 5.77 5.80 5.41 6.02 0.56", "Ga 45 (4 O) 2.91 12.3 13.2 13.2 13.5 0.75", "O 90 (InGa2) 3.01 5.18 5.40 5.04 5.59 0.23", "O 118 (Ga3) 3.17 6.73 6.63 6.36 6.75 0.52", "O 144 (In2Ga2) 3.28 3.99 3.61 3.54 3.72 0.48", "Ga 54 (4 O, was 5 O) 3.42 -26.8 -26.9 -27.1 -28.0 0.29", "Ga 62 (5 O) 3.51 13.7 13.9 14.0 14.4 0.42", "Ga 18 (4 O) 3.55 23.0 19.9 20.0 20.7 0.71", "In 7 (5 O) 3.57 -129 -150 -147 -160 0.55", "O 145 (In2Ga) 3.58 5.76 5.44 5.08 5.66 0.61", "O 153 (In2Ga2) 3.63 3.26 3.70 3.46 3.87 0.36", "Ga 69 (6 O) 3.63 11.7 12.7 12.8 13.0 0.87", "Ga 63 (5 O) 3.69 -16.4 -19.7 -19.9 -20.4 0.47", "O 171 (InGa2) 3.70 5.99 5.79 5.52 5.93 0.16", "In 9 (5 O) 3.77 322 295 290 310 0.39", "In 8 (6 O) 3.87 -167 -181 -181 -189 0.45", "O 149 (InGa2) 3.92 6.30 6.47 6.11 6.63 0.63", "Ga 61 (4 O) 3.94 26.3 24.4 24.5 25.4 0.28"]}, "run_times": ["r²SCAN ground state, with core levels and field gradients, in VASP, 2 runs (180 atoms): 590 to 857 s each on 16 vCPUs (AMD EPYC, Intel Xeon).", "LAK ground state, with core levels and field gradients, in VASP (180 atoms): 1,344 s on 16 vCPUs (AMD EPYC).", "HSE06 ground state, with core levels and field gradients, in VASP (180 atoms): 4,621 s on 16 vCPUs (AMD EPYC)."]}